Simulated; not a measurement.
{"formula": "YbMn2Sb2", "space_group": "P-3m1", "property": "orbital make-up of the electronic states", "method": {"name": "r²SCAN+rVV10, with Löwdin's projections of the states", "program": "our DFT code", "known_error": "In our tests on 61 crystals, our DFT code and VASP agreed within 0.05 eV on a centre and 1 point on a share nine times in ten, but another choice of orbitals often changes a share by 10 to 60% of itself, and typically moves a centre by 0.1 eV, or by 0.3 for an early metal's d and 0.7 for a metal's p."}, "notes": ["Our DFT code projects the states on free atoms' orbitals, made orthogonal by Löwdin's method, and our own script averages over energy, so counts and shares are approximate.", "A shell's centre is the mean energy of the middle 80% of its filled states, over all its element's atoms, and its marks are the means around their 10% and 90% points. Its count includes its share of the bonds, so a formally empty shell has one too.", "Energies are from the Fermi level, and states are counted down to −12 eV, or −17 for Yb 5d, Sb 5s and Sb 5p. A shell may have gaps between its marks, so its centre is a mean and needn't be a level. Weight in a distant band can pull a mark far out, and the centre too.", "Densities of states are of both spins, and are converged to about 5%, except beside narrow peaks and in dips. Those at the Fermi level are averaged over about 0.1 eV, so beside a steep edge they take in its tail.", "The rest of the states lies in shells that aren't named, such as most elements' outer s, or in no orbital, as between the atoms. Most metals' empty p shells aren't projected on, so their neighbours' counts and shares take in part of that weight.", "The d shell of Yb is wide enough to take in part of the neighbours' states, so its weight in the filled states and at the Fermi level can be too high.", "These states are calculated without spin–orbit coupling, which would split Sb 5p and Yb 4f.", "The remaining notes are on the crystal's structure and ground state.", "r²SCAN binds trivalent Yb too weakly, by about 0.6 eV for each Yb atom beyond its usual error, and divalent YbCl₂ by 0.4, in our tests against measurement.", "r²SCAN+rVV10 can give a metal moments that are too large, or that the real one lacks, and can choose the wrong order.", "r²SCAN's large moments on Mn made several metals' volumes over 5% too large in our tests."], "caution": "The crystal's structure or ground state is in some doubt; see the notes after the results.", "values": {"filled_shells": {"Yb 5d": {"electrons_per_atom": 1.8, "centre_eV": null, "lower_mark_eV": null, "upper_mark_eV": -1.4}, "Yb 4f": {"electrons_per_atom": 13.8, "centre_eV": -0.3, "lower_mark_eV": -0.3, "upper_mark_eV": -0.2}, "Mn 3d": {"electrons_per_atom": 5.5, "centre_eV": -3.99, "lower_mark_eV": -4.9, "upper_mark_eV": -2.1}, "Sb 5s": {"electrons_per_atom": 1.5, "centre_eV": -10.16, "lower_mark_eV": -10.8, "upper_mark_eV": -7.6}, "Sb 5p": {"electrons_per_atom": 4.2, "centre_eV": -3.23, "lower_mark_eV": -5.1, "upper_mark_eV": -1.6}}, "states_at_the_fermi_level_per_eV_per_atom": 0.15, "mean_states_per_eV_per_atom_in_ranges_from_the_fermi_level": {"−1.5 to 0 eV": 2.01, "−0.3 to 0 eV": 4.7, "0 to 0.3 eV": 0.3, "0 to 1.5 eV": 0.98}, "shares_at_the_fermi_level_percent": {"Yb 4f": 38, "Mn 3d": 31, "Yb 5d": 17, "Sb 5p": 8, "the rest": 7}, "states_at_the_fermi_level_per_eV_per_atom_of_its_element": {"Yb 5d": 0.12, "Yb 4f": 0.28, "Mn 3d": 0.11, "Sb 5s": 0.001, "Sb 5p": 0.028}}, "structure": {"cell": {"a": 4.474, "c": 7.237}, "sites": [["Yb", "1a", 0, 0, 0], ["Mn", "2d", "1/3", "2/3", 0.3778], ["Sb", "2d", "1/3", "2/3", 0.7521]], "relaxed_in": "r²SCAN+rVV10", "starting_structure": "a measured one from the Crystallography Open Database"}, "ground_state": {"method": "r²SCAN+rVV10", "program": "our DFT code", "energy_above_hull_meV_per_atom": 0, "magnetic_order": "antiferromagnetic"}, "notes_on_the_results": {"notes": ["Part of Yb 5d lies far down, among the s bands, which pull its lower mark down to −10.2 eV, and can pull its centre too, which comes out at −4.47 eV, so neither is given as a value.", "Within 1.5 eV of the Fermi level the density of states, per eV and atom and averaged over about 0.1 eV, is highest (14.22) at −0.30 eV. It stays above half of that from −0.38 to −0.23 eV. Unaveraged, it is under 0.002, as in a gap or a very light band, from about −0.64 to −0.39 eV.", "The remaining notes are on the crystal's structure and ground state.", "r²SCAN puts ytterbium's filled 4f states too high, which often closes a gap. In that functional the crystal's electrons nearly fill whole bands, so the real one may well be a semiconductor.", "Spin–orbit coupling takes the ground state's density of states at the Fermi level from 0.15 to 1.45 per eV per atom. So large a change may come from a sharp peak, and is then unreliable."]}, "run_times": {"this_property": ["Our DFT code, r²SCAN+rVV10 single point with density of states (5 atoms, 405 k-points, 2,601-point k-mesh for the density of states, spin-polarised): 49 s on 16 vCPUs (AMD EPYC)."]}}